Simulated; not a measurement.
{"formula": "Sc5Rh6Sn", "space_group": "Cmmm", "property": "Mössbauer parameters", "of": {"nucleus": "119Sn"}, "method": {"name": "r²SCAN", "program": "dft", "known_error": "In our tests its isomer shifts missed 27 measured ones by 0.12 mm/s on average, and its splittings were typically a quarter off, and too large for tin(II)."}, "notes": ["The parameters are for atoms at rest. Velocities are for the γ ray of 23.87 keV. The splitting has the sign of eQVzz, for the excited level's tabulated quadrupole moment Q of −132 mb (Stone, IAEA, INDC(NDS)-0833, 2021).", "The isomer shift is against CaSnO₃ or SnO₂, from the density at the nucleus by a straight line that is fitted to the measured shifts of 27 sites. How well it ranks similar crystals hasn't been tested.", "Spin–orbit coupling is left out, which can move the gradients at and beside Sn. In our tests it moved some heavy elements' by next to nothing, and Bi's in Bi₂Se₃ by over half."], "values": {"sites": {"Sn": {"isomer_shift_mm_per_s": 1.33, "quadrupole_splitting_mm_per_s": -0.11, "Vzz_1e21_V_per_m2": 1.29, "asymmetry": 0.65, "Vzz_axis": "along c"}}}, "structure": {"cell": {"a": 4.545, "b": 13.632, "c": 6.388}, "sites": [["Sc", "2a", 0, 0, 0], ["Sc", "4i", 0, 0.3331, 0], ["Sc", "4j", 0, 0.3359, 0.5], ["Rh", "4l", 0, 0.5, 0.2457], ["Rh", "8n", 0, 0.1674, 0.25], ["Sn", "2d", 0, 0, 0.5]], "relaxed_in": "r²SCAN", "starting_structure": "a calculated one from the Alexandria database"}, "ground_state": {"method": "r²SCAN", "program": "dft", "energy_above_hull_meV_per_atom": 11, "magnetic_order": "none"}, "notes_on_the_results": {"notes": ["By Löwdin's projections, Sn's valence shell holds 1.32 s and 3.01 p electrons, of which the p orbital along the axis of Vzz holds 0.99 electrons, and the two across it 1.01 each on average. These counts move charge from anions to cations, so they compare only between sites with like neighbours, and to about 0.03 electron. In our tests an imbalance of under 0.2 electron followed the gradient poorly. In a few test crystals an s electron was worth about +3.6 mm/s of shift, and a p electron −0.4."]}, "run_times": {"this_property": ["r²SCAN single point with electric field gradients (12 atoms, 960 k-points): 20 s on 16 vCPUs (AMD EPYC).", "r²SCAN single point with electric field gradients (12 atoms, 432 k-points): 31 s on 4 vCPUs (AMD EPYC).", "r²SCAN single point (12 atoms, 432 k-points): 57 s on 4 vCPUs (AMD EPYC).", "Together these used 11 vCPU-minutes."]}}